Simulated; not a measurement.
{"formula": "Sr2GaO3Cl", "space_group": "P4/nmm", "property": "Bader charges", "method": {"name": "r²SCAN, with Bader's analysis of the density", "program": "our DFT code", "known_error": "In our tests on over 100 crystals, our DFT code's and VASP's mean charges of an element differed by 0.01 e in the median, and by about 0.3 e at most, in perchlorates, where our DFT code's match a calculation with all the electrons."}, "notes": ["A Bader charge is not an oxidation state: in a salt it's usually smaller, and in an alloy it also counts how the atoms share the space.", "Our own script averages the atoms' charges, and gives any maximum of the density on a bond between two like atoms of a non-metal or metalloid to those atoms.", "The remaining notes are on the crystal's structure and ground state.", "The gap in r²SCAN is typically 20 to 30% too narrow, by our tests."], "structure": {"origin_choice": 2, "cell": {"a": 3.881, "c": 14.55}, "sites": [["Sr", "2c", 0.25, 0.25, 0.0938], ["Sr", "2c", 0.25, 0.25, 0.3413], ["Ga", "2c", 0.25, 0.25, 0.7968], ["O", "2c", 0.25, 0.25, 0.9254], ["O", "4f", 0.75, 0.25, 0.2283], ["Cl", "2c", 0.25, 0.25, 0.5775]], "relaxed_in": "r²SCAN", "starting_structure": "a calculated one, made by putting other elements into a structure from the Materials Project or the Crystallography Open Database and relaxing it with the learned potential PET-OMat"}, "values": {"mean_charges_e": {"Sr": 1.6, "Ga": 1.91, "O": -1.43, "Cl": -0.81}, "mean_basin_volumes_Å3": {"Sr": 16.3, "Ga": 7.7, "O": 13.9, "Cl": 27.7}}, "ground_state": {"method": "r²SCAN", "program": "our DFT code", "energy_above_hull_meV_per_atom": 0, "magnetic_order": "none"}, "run_times": {"this_property": ["Our DFT code, r²SCAN single point with Bader charges (14 atoms, 196 k-points): 23 s on 4 vCPUs (Intel Xeon)."]}}